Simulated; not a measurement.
{"formula": "LaFe6Sn6", "space_group": "P6/mmm", "property": "Mössbauer parameters", "of": {"nucleus": "119Sn"}, "method": {"name": "r²SCAN", "program": "dft", "known_error": "In our tests its isomer shifts missed 27 measured ones by 0.12 mm/s on average, and its splittings were typically a quarter off, and too large for tin(II)."}, "notes": ["The parameters are for atoms at rest. Velocities are for the γ ray of 23.87 keV. The splitting has the sign of eQVzz, for the excited level's tabulated quadrupole moment Q of −132 mb (Stone, IAEA, INDC(NDS)-0833, 2021). A site's number counts its element's sites in the structure's order.", "The hyperfine field rests on the calculated magnetic order, leaves out its orbital and dipolar parts, and isn't given as a value. At Sb in Pd₂MnSb it was 15% too large (Phys. Rev. C 13, OSTI 7362589).", "The isomer shift is against CaSnO₃ or SnO₂, from the density at the nucleus by a straight line that is fitted to the measured shifts of 27 sites. How well it ranks similar crystals hasn't been tested.", "Spin–orbit coupling is left out, which can move the gradients at and beside Sn. In our tests it moved some heavy elements' by next to nothing, and Bi's in Bi₂Se₃ by over half.", "The gradients are those of the magnetic state, whose order, uneven filling of the orbitals or slight distortion can give a site a gradient or an asymmetry that the structure's symmetry forbids.", "The remaining notes are on the crystal's structure and ground state.", "r²SCAN puts the magnetic metals Cr, Fe and Co too low in energy beside many of their compounds, so one that has been made can seem unstable, most of all where that element is among its competing phases. r²SCAN puts grey tin, the reference for Sn, about 0.1 eV per atom too far below white tin, the metal (against the real difference in Mehl et al., arXiv:2010.07168). So a metal's formation energy can be about 0.1 eV too high for each Sn atom, as our fit to measured intermetallics also finds, with a wide scatter. That changes its energy above the hull only where elemental Sn is a competing phase.", "r²SCAN can give a metal moments that are too large, or that the real one lacks, and can choose the wrong order."], "values": {"sites": {"Sn1": {"isomer_shift_mm_per_s": 1.73, "quadrupole_splitting_mm_per_s": 1.09, "Vzz_1e21_V_per_m2": -13.1, "asymmetry": 0, "Vzz_axis": "along c", "contact_hyperfine_field_T": null}, "Sn2": {"isomer_shift_mm_per_s": 2.0, "quadrupole_splitting_mm_per_s": 1.56, "Vzz_1e21_V_per_m2": -18.8, "asymmetry": 0, "Vzz_axis": "along c", "contact_hyperfine_field_T": null}, "Sn3": {"isomer_shift_mm_per_s": 1.92, "quadrupole_splitting_mm_per_s": 0.55, "Vzz_1e21_V_per_m2": -6.66, "asymmetry": 0, "Vzz_axis": "along c (along its bonds to La and Sn)", "contact_hyperfine_field_T": null}}, "mean_isomer_shift_mm_per_s": 1.88}, "structure": {"cell": {"a": 5.497, "c": 9.079}, "sites": [["La", "1a", 0, 0, 0], ["Fe", "6i", 0.5, 0, 0.2472], ["Sn", "2c", "1/3", "2/3", 0], ["Sn", "2d", "1/3", "2/3", 0.5], ["Sn", "2e", 0, 0, 0.3416]], "relaxed_in": "r²SCAN", "starting_structure": "a guess, made by putting other elements into a known structure and scaling its cell"}, "ground_state": {"method": "r²SCAN", "program": "dft", "energy_above_hull_meV_per_atom": 125, "magnetic_order": "antiferromagnetic"}, "notes_on_the_results": {"notes": ["At Sn1 the calculation gives a contact hyperfine field of zero.", "At Sn2 the calculation gives a contact hyperfine field of size 35.5 T.", "At Sn3 the calculation gives a contact hyperfine field of size 42.1 T.", "By Löwdin's projections, Sn1's valence shell holds 1.37 s and 3.07 p electrons, of which the p orbital along the axis of Vzz holds 1.20 electrons, and the two across it 0.93 each on average; Sn2's valence shell holds 1.54 s and 2.86 p electrons, of which the p orbital along the axis of Vzz holds 1.16 electrons, and the two across it 0.85 each on average; Sn3's valence shell holds 1.48 s and 2.99 p electrons, of which the p orbital along the axis of Vzz holds 0.96 electrons, and the two across it 1.01 each on average. These counts move charge from anions to cations, so they compare only between sites with like neighbours, and to about 0.03 electron. In our tests such counts followed large changes of a gradient, but not always those of about 10%. In a few test crystals an s electron was worth about +3.6 mm/s of shift, and a p electron −0.4."]}, "run_times": {"this_property": ["r²SCAN single point with electric field gradients, 2 runs (26 atoms, spin-polarised): 47 s (300 k-points) and 72 s (192 k-points) on 16 vCPUs.", "r²SCAN single point (26 atoms, 243 k-points, spin-polarised): 2.5 min on 16 vCPUs (Intel Xeon).", "Together these used 71 vCPU-minutes."]}}